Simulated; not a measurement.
{"formula": "MoS2", "space_group": "P-6m2", "property": "refractive index and optical absorption", "method": {"name": "r²SCAN+rVV10 by independent particles, moved to HSE06's gap, without excitons, local fields, phonons or spin–orbit coupling", "program": "dft", "known_error": "In our tests on 54 crystals with direct gaps over 1.2 eV, it missed the refractive index measured below the gap by 3% on average, while Abbe numbers were about a quarter too high, and absorption near the edge was often only half the measured."}, "notes": ["Local fields would lower the index and the absorption most for light polarised perpendicular to its layers. In our tests on four layered semiconductors, that index less the one within the layers was 0.2 to 0.6 too high, so a large birefringence may be half the real one, and a small one many times too small or of the wrong sign.", "The onsets share the error of HSE06's gap. In our tests on 150 semiconductors to which it gave 1 to 4 eV, HSE06 missed the measured gap by 0.3 eV on average, and was up to about 1 eV too narrow in ionic ones.", "The remaining notes are on the crystal's structure and ground state.", "The gap in r²SCAN+rVV10 is typically 20 to 30% too narrow, by our tests."], "caution": "Some of these results are doubtful; see the notes after them.", "values": {"refractive_index_at_long_wavelengths": 3.39, "electronic_permittivity": 11.5, "refractive_index_at_589_nm": 4.37, "refractive_index_at_589_nm_by_polarisation": {"across c": 4.9, "along c": 3.04}, "birefringence_at_long_wavelengths": 0.807, "birefringence_at_589_nm": 1.859, "abbe_number": null, "onset_of_direct_absorption_at_1_per_μm_eV": 2.1, "onset_above_band_gap_eV": 0.56, "onset_of_direct_absorption_at_10_per_μm_eV": 2.2, "direct_absorption_at_589_nm_per_μm": 2.0, "efficiency_of_an_ideal_solar_cell_0.5_μm_thick_by_direct_absorption_percent": 14.0}, "measured": ["Measured on MoS2 (P63/mmc): electronic permittivity 15.2 (single crystal, in the basal plane, oscillator fit to polarized infrared reflectance).", "Measured on MoS2 (2H, P63/mmc): electronic permittivity 15.2 (in the basal plane, 298 K, Lorentz oscillator reflectance fit).", "Measured on MoS2 (2H, P63/mmc): electronic permittivity 15.2 (in the basal plane, infrared reflectivity).", "Measured on MoS2 (hexagonal, P63/mmc): refractive index 4.7 (at 589 nm, single value for anisotropic crystal).", "Measured on MoS2 (molybdenite, P63/mmc): refractive index 4.336 (in the basal plane).", "Measured on MoS2 (molybdenite, P63/mmc): refractive index 4.7 (at 589.3 nm).", "Measured on MoS2 (2H molybdenite, P63/mmc): refractive index 4.33 (at 589 nm, in the basal plane).", "Measured on MoS2 (2H, P63/mmc): refractive index 4.336 (at 852 nm, in the basal plane).", "Measured on MoS2 (P63/mmc): size of the birefringence 2.3 (single crystal).", "Measured on MoS2 (layered, uniaxial, P63/mmc): size of the birefringence 1.34 (at 1550 nm, optically negative, spectroscopic ellipsometry)."], "structure": {"cell": {"a": 3.172, "c": 19.241}, "sites": [["Mo", "1a", 0, 0, 0], ["Mo", "2h", "1/3", "2/3", 0.3232], ["S", "2g", 0, 0, 0.2423], ["S", "2g", 0, 0, 0.404], ["S", "2h", "1/3", "2/3", 0.0809]], "relaxed_in": "r²SCAN+rVV10", "starting_structure": "a calculated one from the Alexandria database"}, "ground_state": {"method": "r²SCAN+rVV10", "program": "dft", "energy_above_hull_meV_per_atom": 8, "magnetic_order": "none"}, "notes_on_the_results": {"notes": ["Every transition is moved up by 0.34 eV, which makes the least direct gap 2.10 eV, as in HSE06. The band gap in HSE06 is 1.54 eV, and without phonons nothing is absorbed between the two.", "The transition across r²SCAN+rVV10's least direct gap, at H, is allowed: its Kane energy 2|p|²/m is 2.77 eV, as a mean over polarisations (4.2 across c and 0.00 along c). That is summed over the 3 transitions within about 0.03 eV of the lowest. Another strong transition lies only 0.09 eV higher, and isn't counted.", "Some polarisation reaches 1 per μm at 2.10 eV, and at 2.82 eV all of them do, a spread of 0.72 eV. By axis, it is first reached at 2.10 eV across c and 2.82 eV along c.", "Up to 9 eV, the mean ε₂, smoothed, has peaks of 21 at 3.3 eV and 13 at 6.3 eV.", "Light of 589 nm lies above the direct gap, so the index there is the real part of a complex one, which we haven't tested and which can change fast with the wavelength. The mean index rises by 0.3159 from 656 to 486 nm, for an Abbe number of 10.7, which doesn't count, since the crystal absorbs at or near those wavelengths.", "Sunlight (AM1.5G) offers 27.6 mA/cm² above the band gap of 1.54 eV, of which a film 500 nm thick on a mirror, with no reflection at its front, absorbs 12.4 by direct transitions. With only the radiative loss of a perfect absorber with that gap, a film's efficiency would be 14.0%. With so indirect a gap a real film also absorbs with a phonon's help, as silicon does, and could be far more efficient.", "The remaining notes are on the crystal's structure and ground state.", "The crystal lies 8 meV per atom above another structure of this formula, a measured one (COD 1531960) in space group P6_3/mmc."]}, "run_times": {"this_property": ["HSE06 single point with band energies (9 atoms, 162 k-points, bands at 2 k-points): 29 s on 16 vCPUs (AMD EPYC).", "r²SCAN+rVV10 single point with independent-particle optics, 2 runs (9 atoms, 162 k-points): 22 s (1 k-point for the optics, 30 empty bands) and 3.4 min (49 empty bands) on 4 vCPUs (AMD EPYC).", "Together these used 23 vCPU-minutes."]}}